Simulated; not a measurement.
{"step": "MoH2Cp2* + H* → MoH2(Cp)* + CpH*", "abbreviations": {"CpH": "cyclopentadiene, C5H6", "Cp": "cyclopentadienyl, C5H5"}, "face": "tetragonal MoSi₂(112)", "about": "Part of a network of reactions for the thermal atomic layer deposition of MoSi2 on itself. The slab was cut from the crystal at rev-vdW-DF2's lattice (a = 3.215, c = 7.867 Å), and is 8.3 Å thick, with its lowest 57% of atoms held and Si outermost. In rev-vdW-DF2 it had the lowest surface energy of 19 endings of 9 low-index faces that aren't polar, each in its smallest cell, at chemical potentials midway between those of the film's equilibria with its two neighbouring solids. In rev-vdW-DF2's tests of this slab with Cl, CO and an adatom, a finer k-mesh than the energies' moved an energy of adsorption by up to 0.02 eV (1.8%), a wider cell (where the site was the same) by 0.03 eV (2.3%), and more held layers by 0.09 eV (7.4%), where the percentages are of those energies' mean size. Its outer atoms shift off their symmetric places, in patterns that lie within 0.02 eV a cell of one another. The film is taken to be this form of the crystal, though it may grow in another, or be amorphous.", "method": "Plane-wave PAW DFT in our DFT code. rev-vdW-DF2 made the structures and vibrations, from starts that learned potentials proposed, and r²SCAN+rVV10, optB88-vdW and RPBE are single points on those structures. optB88-vdW is close kin to rev-vdW-DF2, so their agreement shows little, and RPBE has no dispersion, so it binds large fragments too weakly. A star marks what is adsorbed. Each fragment is alone in its cell on a clean face, where a film that grows is crowded and rough. Energies are electronic, with no zero-point energy unless they say so. The slab is Mo32Si80, with its lowest 64 atoms held, in a cell of 1.65 nm² by 27.5 Å, with a dipole correction. Its k-mesh is 2×2 shifted for structures and 2×2 shifted for energies, which are extrapolated from a Gaussian smearing of 0.2 eV. Each energy had a search for lower electronic states. rev-vdW-DF2's also tested for a magnet, and the other methods have spin only where it found one. Wavenumbers are with the slab held still, so by the reduced mass the stretch of a bond to one of its atoms is too low, by up to about half where that atom is much the lighter. Reactants and products are each at their lowest found, and apart, from runs that aren't among those timed here. For a metal complex that any cycle doses, a whole silane, H2, O2, O3 and N2O, that is only among the forms in which it lands from the gas. Atoms count as bonded within 1.22 times the sum of their covalent radii plus 0.1 Å, and hollows of different stacking aren't told apart.", "search": "The learned potential PET-MAD began 64 scans, and refined the lowest. Another learned potential climbed from 32 copies of the lowest tops. DFT tried 4 of the lowest paths, and a lower one may exist. Moves between sites and conformers are taken to be faster than the step. One calculator jumped between all these structures, which is the likely cause of any warning on its trajectory's energy.", "known_errors": ["Against 15 barriers of small molecules on Ru, Rh, Ir and NiAl, derived from measurements (three are those of functionals that match molecular beams, one of them RPBE), the mean absolute error was 0.41 eV (46% of the mean size) in rev-vdW-DF2, 0.50 (55%) in r²SCAN+rVV10, 0.35 (39%) in optB88-vdW and 0.16 (18%) in RPBE. On average rev-vdW-DF2 put the 7 from the gas 0.56 eV (77%) too low, the 5 splittings on the surface 0.29 eV (31%) too low and the 3 recombinations 0.28 eV (22%) too high. In rev-vdW-DF2, 29 differences between them of over 0.2 eV (0.87 on average) were 58% off, and 86% had the right sign. So rev-vdW-DF2 missed our pass mark (0.2 eV and 25%, with differences under 50% off and 85% right in sign). RPBE met it. Trends between faces are barely tested. No measured case had a halogen, a precursor or a large ligand, or was on Mo or a silicide.", "In all 26 whole reactions that were checked against tabulated enthalpies (of metal halides, carbonyls and RuO₄), all four methods put the way from the gaseous precursor to the film too far uphill, by a mean 1.6 to 1.9 eV a molecule (47% to 57% of the mean size). Their spread doesn't show this error, and how it's shared among the steps is unknown.", "A random 162 steps were searched again on PET-MAD alone, about three times as hard and from another seed. In rev-vdW-DF2 its top was over 0.1 eV lower (about 14% of a typical barrier) in 24, and that much higher in 11. Only 10 of the lower ones were converged saddles that lead to the products, and those were at most 0.5 eV lower.", "As a test of the program alone, VASP made r²SCAN+rVV10 single points on the same structures for 1099 steps of smaller fragments without spin. Its barriers differed from our DFT code's by a mean 0.004 eV (0.6% of their mean size), and by at most 0.03."], "outcome": "On the lowest proposed path DFT couldn't converge this step's saddle, so the barrier is only an estimate, which may be too high or too low. The top is no stationary point: DFT relaxed it with its reacting coordinates held where PET-MAD's path was highest, and with springs on any other bond within the adsorbate that was about to part. Its distances from the slab were held too, as a first relaxation slid away from that point or was otherwise unsound. ", "reaction_energy_eV": {"rev-vdW-DF2": -1.67, "r²SCAN+rVV10": -1.71, "optB88-vdW": -1.49, "RPBE": -1.35, "range": "0.36 eV, 23% of their mean size (0.22 eV without RPBE)", "signs": "agree"}, "in_rev-vdW-DF2": {"apart": {"MoH2Cp2*": "Mo to 1 Si; H to 1 Si", "H*": "H to 1 Si", "MoH2(Cp)*": "Mo to 1 Mo and 5 Si; H to 1 Si; H to 1 Mo", "CpH*": "C to 1 Si (×2)"}, "at_the_top": {"bonds_to_the_slab_Å": {"Mo1–Si(s)": [2.38], "Mo1–Mo(s)": [3.24], "H22–Mo(s)": [1.99], "H24–Si(s)": [1.54]}, "own_bonds_Å": {"C2–C4": 1.41, "C4–C6": 1.42, "C6–C8": 1.39, "Mo1–C10": 2.29, "C2–C10": 1.45, "C8–C10": 1.43, "Mo1–C12": 2.35, "Mo1–C14": 2.32, "C12–C14": 1.43, "Mo1–C16": 2.33, "C14–C16": 1.43, "Mo1–C18": 2.33, "C16–C18": 1.42, "Mo1–C20": 2.31, "C12–C20": 1.43, "C18–C20": 1.43, "Mo1–H22": 1.76, "Mo1–H23": 1.71}, "bader_charge_e": -0.78, "bader_charges_e": {"Mo1": 1.06, "C2": -0.14, "C4": -0.05, "C6": -0.05, "C8": -0.06, "C10": -0.26, "C12": -0.12, "C14": -0.11, "C16": -0.12, "C18": -0.11, "C20": -0.13}, "work_function_eV": {"clean": 4.59, "with_it": 4.07}, "d_band_centre_of_the_bonded_atoms_when_clean_eV": -0.27, "largest_move_of_a_slab_atom_Å": 0.18, "wavenumbers_cm-1": "102i 25 46 50 62 67 89 103 120 134 167 286 327 337 357 442 535 565 572 581 586 595 620 642 675 717 737 785 796 809 811 813 815 836 838 880 890 900 959 977 991 1002 1022 1040 1043 1050 1060 1111 1124 1234 1243 1311 1342 1347 1356 1403 1407 1419 1444 1465 1833 1862 3019 3101 3110 3121 3126 3131 3141 3151 3158 3168"}}, "notes": ["Whatever has over nine atoms other than H is in a wider cell than the rest. Each energy is taken against its own cell's clean slab.", "Past the top further bonds part, to give MoH(Cp)* + CpH* + H*, so the path doesn't end at the equation's products, and any backward rate follows only from detailed balance."], "run_times": ["a search for a fragment's poses with the learned potential PET-MAD (135 atoms): 1,533 s on 16 vCPUs (AMD EPYC).", "a search for a step's saddles with the learned potential PET-MAD (136 atoms): 6,465 s on 16 vCPUs (Intel Xeon).", "rev-vdW-DF2 search for a saddle and its ends in our DFT code, with the learned potential PET-MAD choosing the steps (136 atoms): 26,850 s on 16 vCPUs (AMD EPYC).", "rev-vdW-DF2 relaxation of a slab in our DFT code (112 atoms): 64 s on 16 vCPUs (AMD EPYC).", "rev-vdW-DF2 single point on a slab in our DFT code, with a search for lower electronic states, 3 runs (112 to 136 atoms): 41 to 309 s each on 16 vCPUs (AMD EPYC).", "r²SCAN+rVV10 single point on a slab in our DFT code, with a search for lower electronic states, 2 runs (112 to 136 atoms): 120 to 121 s each on 16 vCPUs (AMD EPYC).", "optB88-vdW single point on a slab in our DFT code, with a search for lower electronic states, 2 runs (112 to 136 atoms): 40 to 147 s each on 16 vCPUs (AMD EPYC, Intel Xeon).", "RPBE single point on a slab in our DFT code, with a search for lower electronic states, 2 runs (112 to 136 atoms): 33 to 36 s each on 16 vCPUs (AMD EPYC).", "searches for saddles and their ends with a learned potential, and not DFT (136 atoms): 32 s on one shared H100.", "rev-vdW-DF2 relaxation of a held top in our DFT code, with the learned potential PET-MAD choosing the steps (136 atoms): 367 s on 16 vCPUs (AMD EPYC).", "rev-vdW-DF2 force constants of an adsorbate by finite differences in our DFT code, 4 runs (136 atoms): 2,225 to 4,639 s each on 16 vCPUs (Intel Xeon)."]}